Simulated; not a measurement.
{"formula": "Ti5NbNi4", "space_group": "P4/mmm", "property": "electric field gradients and quadrupole couplings", "method": {"name": "r²SCAN", "program": "our DFT code", "known_error": "In our tests on 74 crystals, none a known magnet or with a U, 83 quadrupole couplings lay typically 10% from the measured ones, but small ones can be far off, and in four salts with nearly degenerate d orbitals Fe's Mössbauer splittings were mostly 1.6 to 3 times too large."}, "notes": ["The gradients are for atoms at rest. Vzz is the tensor's principal value of largest size. A coupling is the size of eQVzz/h, for the isotope's tabulated quadrupole moment Q (Stone, IAEA, INDC(NDS)-0833, 2021). A site's number counts its element's sites in the structure's order.", "The gradients are those of the magnetic state, whose order, uneven filling of the orbitals or slight distortion can give a site a gradient or an asymmetry that the structure's symmetry forbids. Where it makes a site's atoms differ, the largest is given. An NQR line leaves out the hyperfine field of that order, which would split it.", "The remaining notes are on the crystal's structure and ground state.", "r²SCAN can give a metal moments that are too large, or that the real one lacks, and can choose the wrong order."], "caution": "Some of these results are doubtful; see the notes after them.", "structure": {"cell": {"a": 2.928, "c": 16.651}, "sites": [["Ti", "1a", 0, 0, 0], ["Ti", "2g", 0, 0, 0.1886], ["Ti", "2g", 0, 0, 0.3773], ["Nb", "1d", 0.5, 0.5, 0.5], ["Ni", "2h", 0.5, 0.5, 0.085], ["Ni", "2h", 0.5, 0.5, 0.2917]], "relaxed_in": "r²SCAN", "starting_structure": "a calculated one from the Alexandria database"}, "values": {"sites": {"Ti1": {"Vzz_1e21_V_per_m2": 0.82, "asymmetry": 0.0, "isotope": "49Ti", "quadrupole_coupling_size_MHz": 4.89, "highest_NQR_line_MHz": 1.05}, "Ti2": {"Vzz_1e21_V_per_m2": -0.21, "asymmetry": 0.0, "isotope": "49Ti", "quadrupole_coupling_size_MHz": 1.26, "highest_NQR_line_MHz": 0.27}, "Ti3": {"Vzz_1e21_V_per_m2": 0.7, "asymmetry": 0.0, "isotope": "49Ti", "quadrupole_coupling_size_MHz": 4.17, "highest_NQR_line_MHz": 0.894}, "Nb": {"Vzz_1e21_V_per_m2": -1.31, "asymmetry": 0.0, "Vzz_axis": "along c", "isotope": "93Nb", "quadrupole_coupling_size_MHz": 10.2, "highest_NQR_line_MHz": 1.69}, "Ni1": {"Vzz_1e21_V_per_m2": -1.77, "asymmetry": 0.0, "isotope": "61Ni", "quadrupole_coupling_size_MHz": 6.93, "highest_NQR_line_MHz": 3.47}, "Ni2": {"Vzz_1e21_V_per_m2": -1.51, "asymmetry": 0.0, "isotope": "61Ni", "quadrupole_coupling_size_MHz": 5.92, "highest_NQR_line_MHz": 2.96}}}, "ground_state": {"method": "r²SCAN", "program": "our DFT code", "energy_above_hull_meV_per_atom": 63, "magnetic_order": "antiferromagnetic", "kind_of_order_is_decided_in_this_method": false}, "notes_on_the_results": {"notes": ["By Löwdin's projections, Nb's d orbitals hold 4.55 electrons, and dxy + dx²−y² − (dxz + dyz)/2 − dz² is −0.07, with z along the axis of Vzz. These counts move charge from anions to cations, so they compare only between sites with like neighbours, and to about 0.03 electron. A positive imbalance makes Vzz more positive, but uneven p orbitals, which aren't counted, often outweigh it.", "The gradient at Ni1 and Ni2 is less sure than the known error says. In our repeats of gradients over 0.3 × 10²¹ V/m² that passed our other checks, our DFT code's and VASP's sizes differed by over a quarter at 17 of 48 sites of Ni and 12 of 44 of Ir, against 4% of all others.", "At Ti1, Ti2, Ti3, Ni1 and Ni2, a coarser mesh of k-points may change the gradient by up to a quarter, or by 0.04 × 10²¹ V/m² where it is small.", "The remaining notes are on the crystal's structure and ground state.", "The magnetic order is undecided, since the lowest states are too close to rank with confidence."]}, "run_times": {"this_property": ["Our DFT code, r²SCAN single point with electric field gradients, 2 runs (10 atoms, spin-polarised): 2.0 min (1,350 k-points) and 4.4 min (2,904 k-points) on 16 vCPUs (AMD EPYC).", "Our DFT code, r²SCAN single point (10 atoms, 576 k-points, spin-polarised): 3.2 min on 4 vCPUs (AMD EPYC).", "Together these used 1.9 vCPU-hours."]}}